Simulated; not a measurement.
{"formula": "Sc2PtGa2", "space_group": "P4/mbm", "property": "Bader charges", "method": {"name": "r²SCAN, with Bader's analysis of the density", "program": "our DFT code", "known_error": "In our tests on over 100 crystals, our DFT code's and VASP's mean charges of an element differed by 0.01 e in the median, and by about 0.3 e at most, in perchlorates, where our DFT code's match a calculation with all the electrons."}, "notes": ["A Bader charge is not an oxidation state: in a salt it's usually smaller, and in an alloy it also counts how the atoms share the space.", "Our own script averages the atoms' charges, and gives any maximum of the density on a bond between two like atoms of a non-metal or metalloid to those atoms.", "Electrons between the atoms, as in an electride, count as an atom's unless the density has a maximum there.", "The values leave out spin–orbit coupling."], "values": {"mean_charges_e": {"Sc": 1.55, "Pt": -1.57, "Ga": -0.76}, "mean_basin_volumes_Å3": {"Sc": 11.5, "Pt": 27.4, "Ga": 19.3}}, "structure": {"cell": {"a": 6.626, "c": 4.049}, "sites": [["Sc", "4g", 0.1712, 0.6712, 0], ["Pt", "2b", 0, 0, 0.5], ["Ga", "4h", 0.3673, 0.8673, 0.5]], "relaxed_in": "r²SCAN", "starting_structure": "a calculated one from the Open Quantum Materials Database"}, "ground_state": {"method": "r²SCAN", "program": "our DFT code", "energy_above_hull_meV_per_atom": 40, "magnetic_order": "none"}, "run_times": {"this_property": ["Our DFT code, r²SCAN single point with Bader charges (10 atoms, 504 k-points): 28 s on 4 vCPUs (AMD EPYC)."]}}